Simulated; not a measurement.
{"material": "amorphous Mg₇₀Cu₃₀", "nominal_atomic_percent": {"Cu": 30.0, "Mg": 70.0}, "how_its_cells_were_made": "The learned potential PET-MAD-S 1.6 cooled 6 melts of about 100 atoms (starting temperature 1300 to 1400 K) at 14 to 15 K/ps, with its pressure corrected to DFT's, to 45% of their starting temperature, and then to 300 K in a few ps. VASP, in r²SCAN at one k-point, without spin, then relaxed each glass's atoms and volume at 0 K. So fast a quench leaves more disorder than a real glass has, and the composition may really crystallise or unmix.", "cell": "Number 2 of 6. One cell's values scatter about the glass's.", "atoms_in_the_cell": {"Cu": 30, "Mg": 70}, "structure": {"method": "A learned potential's quench, relaxed in r²SCAN by VASP.", "cubic_cell_side_angstrom": 12.298, "positions_angstrom": {"Cu": [[11.22, 9.33, 0.14], [2.87, 6.78, 11.8], [3.38, 2.41, 11.89], [4.62, 7.89, 10.72], [8.02, 3.77, 7.52], [0.96, 1.81, 11.79], [2.69, 8.37, 3.98], [10.94, 10.2, 7.23], [0.59, 7.0, 4.21], [11.37, 7.84, 10.47], [9.72, 5.01, 1.91], [10.19, 0.82, 1.26], [11.35, 3.14, 10.94], [3.99, 0.76, 2.97], [6.09, 3.94, 8.98], [10.71, 12.17, 5.71], [8.05, 5.44, 12.29], [10.19, 4.62, 6.71], [10.8, 6.06, 8.71], [12.23, 5.59, 2.05], [1.83, 7.99, 6.26], [8.47, 6.16, 7.59], [7.8, 1.33, 1.21], [5.34, 1.69, 1.13], [9.22, 3.22, 0.24], [10.57, 10.52, 2.13], [11.89, 0.89, 9.99], [2.0, 11.54, 2.47], [9.99, 0.12, 8.38], [4.64, 0.58, 5.32]], "Mg": [[8.1, 9.44, 2.53], [6.75, 6.38, 10.1], [9.38, 8.37, 8.66], [0.23, 8.34, 8.19], [6.45, 10.81, 4.85], [10.72, 2.71, 8.39], [10.15, 9.78, 4.64], [1.26, 4.08, 3.72], [8.86, 12.14, 3.45], [3.35, 9.19, 0.91], [7.95, 10.84, 9.7], [4.1, 3.87, 1.7], [6.39, 0.21, 11.5], [11.79, 0.22, 3.26], [3.81, 3.02, 4.66], [0.67, 9.35, 2.49], [5.95, 11.52, 1.99], [7.66, 7.88, 5.47], [7.58, 1.5, 8.85], [8.77, 1.63, 6.09], [3.42, 4.16, 7.68], [4.44, 10.45, 10.13], [3.59, 10.72, 4.28], [5.32, 8.48, 3.02], [11.62, 3.04, 1.34], [5.53, 11.71, 7.57], [2.6, 6.47, 2.25], [3.47, 12.15, 0.33], [2.68, 10.27, 7.61], [2.02, 12.24, 10.04], [1.43, 2.86, 9.46], [0.14, 11.72, 0.35], [0.23, 0.07, 7.56], [1.94, 1.81, 1.88], [0.54, 7.38, 0.3], [5.89, 5.78, 7.06], [10.6, 7.65, 2.43], [6.52, 3.25, 11.51], [10.87, 5.15, 4.23], [7.13, 3.89, 1.93], [1.55, 4.4, 0.08], [8.94, 11.03, 0.23], [6.34, 9.29, 12.15], [3.02, 1.15, 7.31], [1.86, 0.75, 4.75], [10.78, 5.51, 11.86], [11.68, 2.45, 5.57], [4.57, 1.82, 9.65], [11.19, 10.57, 9.97], [5.86, 2.52, 6.69], [9.47, 2.61, 3.16], [8.03, 4.59, 5.02], [9.51, 1.14, 10.99], [10.67, 7.31, 6.16], [0.5, 5.27, 6.81], [8.89, 4.4, 9.92], [0.66, 10.16, 5.33], [3.35, 7.3, 8.48], [0.93, 5.89, 9.86], [4.56, 8.43, 5.91], [2.97, 5.96, 5.31], [1.74, 9.15, 10.66], [7.8, 6.63, 2.45], [6.27, 8.72, 8.35], [4.02, 4.83, 10.54], [6.46, 1.7, 3.75], [8.49, 10.9, 6.85], [5.43, 6.43, 0.58], [5.41, 5.59, 3.85], [9.01, 7.93, 11.87]]}}, "density": {"method": "The volume that VASP's r²SCAN gave after the learned potential's quench.", "known_error": "Against 31 measured amorphous metals it was 3% high on average, and its root-mean-square error in a change was 9%.", "g_per_cm3": 3.22}, "resistivity": {"method": "Calculated by the Kubo–Greenwood formula, in r²SCAN without spin, by our plane-wave PAW DFT code, at 500 eV on a shifted 3×3×3 mesh. The formula's delta function is broadened to a half-width of 0.1 eV at 1/e of its height. The conductivity is averaged over the axes. The structure is VASP's relaxed one, with no thermal motion, so the temperature enters only by the Fermi function. Spin–orbit coupling, localisation beyond the cell, and a real sample's impurities, voids and surfaces are left out.", "known_error": "It narrowly missed our bar on 93 measured amorphous metals with under 40% of Mn, Fe and Co. It was about 10% low on average, and the root-mean-square error of the logarithm was 26% (32% among films), against 53% for one constant. By a split made afterwards, the 71 that are based on transition metals give 21% against 28%, with 83% of clearly different pairs in the right order, where our bar is 85%. All ten that measure over 300 µΩ cm came out at 0.4 to 0.7 of that. Only one of the 93 held nitrogen, and none was a boride or phosphide of an early transition metal.", "cautions": ["Some of these results are doubtful; see the notes after them."], "at_300_k_microohm_cm": 59.9, "at_other_broadenings_microohm_cm": {"0.05 eV": 84.1, "0.2 eV": 66.0, "0.4 eV": 74.6}, "notes_on_the_results": {"cautions": ["In this cell, the program found no broadening at which the conductivity is level at 300 K.", "Halving or doubling the broadening changes it by over a fifth, so it isn't converged.", "Among the 16 checked alloys that were calculated at under 100 µΩ cm, one constant did nearly as well as this method (27% against 24%), and so good a conductor can need a larger cell."]}}, "density_of_states": {"method": "Our sums over the same levels, in r²SCAN without spin, by our plane-wave PAW DFT code, each broadened by exp(−x²/s²) with s = 0.15 eV, and counting both spins.", "known_error": "It wasn't checked against measurements. A measured Sommerfeld coefficient is larger than the bare one, by the electrons' coupling to vibrations and spins.", "at_the_fermi_level_per_ev_and_atom": 0.28}, "run_times": ["r²SCAN ground state and Kubo–Greenwood sums in our DFT code (100 atoms): 185 s on 16 vCPUs (AMD EPYC)."]}